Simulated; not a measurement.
{"formula": "HfNi2Si2", "space_group": "P4/nmm", "property": "band gap", "method": {"name": "HSE06, without phonons or spin–orbit coupling", "program": "dft", "known_error": "In our tests HSE06 closed several narrow gaps, of up to 0.3 eV, and an optical one of 0.75 eV. A zero can also be false where the real crystal has a lower symmetry."}, "structure": {"origin_choice": 2, "cell": {"a": 3.702, "c": 9.7}, "sites": [["Hf", "2c", 0.25, 0.25, 0.2419], ["Ni", "2a", 0.75, 0.25, 0], ["Ni", "2c", 0.25, 0.25, 0.6362], ["Si", "2b", 0.75, 0.25, 0.5], ["Si", "2c", 0.25, 0.25, 0.8645]], "relaxed_in": "r²SCAN", "starting_structure": "a calculated one from the Alexandria database"}, "values": {"band_gap_eV": 0.0}, "ground_state": {"method": "r²SCAN", "program": "dft", "energy_above_hull_meV_per_atom": 7, "band_gap_eV": 0.0, "band_gap_with_spin_orbit_eV": 0.0, "magnetic_order": "none"}, "notes_on_the_results": {"notes": ["The remaining notes are on the crystal's structure and ground state.", "The crystal lies 7 meV per atom above another structure of this formula, a measured one (COD 1539240) in space group I4/mmm."]}, "run_times": {"this_property": ["HSE06 single point with band energies (10 atoms, 150 k-points, bands at 11 k-points): 22 s on 16 vCPUs (AMD EPYC)."]}}